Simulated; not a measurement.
{"formula": "Ba3Mg4Zn4", "space_group": "I-43m", "property": "Bader charges", "method": {"name": "r²SCAN, with Bader's analysis of the density", "program": "our DFT code", "known_error": "In our tests on over 100 crystals, our DFT code's and VASP's mean charges of an element differed by 0.01 e in the median, and by about 0.3 e at most, in perchlorates, where our DFT code's match a calculation with all the electrons."}, "notes": ["A Bader charge is not an oxidation state: in a salt it's usually smaller, and in an alloy it also counts how the atoms share the space.", "Our own script averages the atoms' charges, and gives any maximum of the density on a bond between two like atoms of a non-metal or metalloid to those atoms.", "Electrons between the atoms, as in an electride, count as an atom's unless the density has a maximum there."], "caution": "The crystal's structure or ground state is in some doubt; see the notes after the results.", "structure": {"cell": {"a": 8.637}, "sites": [["Ba", "6b", 0, 0.5, 0.5], ["Mg", "8c", 0.1301, 0.1301, 0.1301], ["Zn", "8c", 0.3102, 0.3102, 0.3102]], "relaxed_in": "r²SCAN", "starting_structure": "a calculated one from the Alexandria database"}, "values": {"mean_charges_e": {"Ba": 1.11, "Mg": 1.18, "Zn": -2.01}, "mean_basin_volumes_Å3": {"Ba": 32.9, "Mg": 11.0, "Zn": 44.8}}, "ground_state": {"method": "r²SCAN", "program": "our DFT code", "energy_above_hull_meV_per_atom": 67, "magnetic_order": "ferromagnetic", "kind_of_order_is_decided_in_this_method": false}, "notes_on_the_results": {"notes": ["The remaining notes are on the crystal's structure and ground state.", "Another structure of this formula, one from Alexandria in space group Immm, lies 11 meV per atom below the crystal.", "The magnetic order is undecided, since the lowest states are too close to rank with confidence. DFT often gives a metal weak moments that the real one lacks, so this one's may not be real."]}, "run_times": {"this_property": ["Our DFT code, r²SCAN single point with Bader charges (11 atoms, 7×7×7 k-mesh, spin-polarised): 90 s on 4 vCPUs (Intel Xeon)."]}}